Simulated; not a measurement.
{"formula": "TbPO4", "space_group": "I4_1/amd", "property": "the electronic and static permittivities, Born charges and optical vibrations at Γ", "method": {"name": "the dielectric response, starting from the crystal as relaxed in PBE0", "program": "our DFT code", "run_in": "PBE0", "as_run": ["Our DFT code calculated the response to a field and the vibrations at Γ by perturbation theory in PBE0, for the relaxed crystal."], "by_quantity": ["birefringence: PBE0, of the electrons alone, at long wavelengths; in size", "refractive index: PBE0, of the electrons alone, at long wavelengths"], "in_general": "Perturbation theory gives the electronic permittivity and, except in most magnets, the Born charges. Where it can't take the ground state's functional, another stands in. Harmonic vibrations give the ions' part. Against measurements, r²SCAN's electronic permittivity was typically 5% off (HSE06's 2%), at worst 31% high or 66% low, and the top frequency 3%. Across 120 crystals, r²SCAN's static permittivity was typically 4% off below 20, and 21% above. Our DFT code gives the electrons' response and force constants. A repeat uses VASP. Our own scripts take slopes where runs give only forces or Berry phases, impose symmetry and sum rules, find the modes, and apply Gonze and Lee's formulas.", "caveats": ["Our PAW files hold the 4f electrons of Tb in the core, as those of a trivalent ion, so its 4f moments and levels are left out unless a method treats that shell by name."]}, "notes": ["Our DFT code calculated the response to a field and the vibrations at Γ by perturbation theory in PBE0, for the relaxed crystal."], "structure": {"origin_choice": 2, "cell": {"a": 6.941, "c": 6.033}, "sites": [["Tb", "4a", 0, 0.75, 0.125], ["P", "4b", 0, 0.25, 0.375], ["O", "16h", 0, 0.0765, 0.2162]], "relaxed_in": "PBE0", "starting_structure": "a measured one from the Crystallography Open Database"}, "values": {"electronic_permittivity": 3.01, "static_permittivity": 8.4, "refractive_index": 1.736, "birefringence": 0.099, "lowest_optical_vibration_at_Γ_in_cm⁻¹": 124, "highest_vibration_at_Γ_without_the_longitudinal_shift_in_cm⁻¹": 1071, "highest_vibration_at_Γ_with_the_longitudinal_shift_in_cm⁻¹": 1200}, "notes_on_the_results": {"notes": ["Electronic permittivity ε∞, with the ions held: 2.90 in the plane of a and b and 3.24 along c, with a mean of 3.01. Well below the gap and above the vibrations, the mean gives a refractive index of 1.736, and the birefringence is 0.099, with the higher index for a field along c.", "Born charges in e, as means over directions: Tb +3.94, P +3.73 (principal values +3.39, +3.39 and +4.40), O −1.92 (principal values −2.89, −1.81 and −1.04).", "Static permittivity, with the ions free and the cell held: 8.11 in the plane of a and b and 9.03 along c, with a mean of 8.42. Of the 5.40 that the ions add to the mean, 2.68 comes from the vibration at 194 cm⁻¹ (kinetic energy 48% O, 36% Tb and 17% P), 1.56 from that at 270 cm⁻¹ (54% O, 36% Tb and 10% P) and 0.49 from that at 1003 cm⁻¹ (58% O and 42% P). The polar vibrations' mean frequency, weighted by what each adds and taken over inverse squares, is 238 cm⁻¹.", "Optical vibrations at Γ, without the longitudinal shift, run from 124 to 1071 cm⁻¹, and number 33. The lowest one's kinetic energy is 100% O, and the highest one's 54% O and 45% P. With the field that a long polar wave brings, the highest frequency in any direction is 1200 cm⁻¹."]}, "run_times": {"this_calculation": ["Our DFT code, PBE0 DFPT Γ-point phonons with their ground state (12 atoms, 4×4×4 k-mesh): 9.9 min on 16 vCPUs (AMD EPYC).", "Our DFT code, PBE0 single point (12 atoms, 3×3×3 k-mesh): 16 s on 16 vCPUs (AMD EPYC).", "Our DFT code, PBE0 DFPT permittivity and Born charges with their ground state (12 atoms, 3×3×3 k-mesh): 78 s on 16 vCPUs (AMD EPYC).", "Together these used 3.0 vCPU-hours."]}}